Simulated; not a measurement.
{"formula": "CaNiGe2", "space_group": "Cmcm", "property": "thermal expansion", "method": {"name": "the quasi-harmonic approximation to first order (Grüneisen's relation), by finite displacements in r²SCAN", "program": "The DFT code for the forces and stresses, with our own scripts for the phonons and their sums", "known_error": "In our test of r²SCAN on 24 metals, mostly elements, the mean coefficient near 300 K was typically 10% from the measured one, and nine in ten were within 27%, while along an axis r²SCAN and PBEsol differed by up to 7 × 10⁻⁶/K in seven metals, and by 17 in a layered one."}, "notes": ["The phonons are frozen waves at 2 special wavevectors, in supercells of up to 32 atoms, with the crystal pulled and pushed by up to 0.8%.", "The modes and the stiffness are kept as at 0 K, so above 300 K a real crystal's coefficient usually rises further than these do.", "The full quasi-harmonic approximation, which lets the crystal soften as it swells, is no surer than the first order. Here the full approximation takes each frequency as a straight line in the strain. In our test on seven cubic crystals, a fifth to a third of its rise over the first-order value came from that simplification.", "In our test, a finer set of wavevectors typically moved the Grüneisen parameter of a group of modes by under 0.1, but by up to 0.4, and its mean frequency by up to 6%.", "The listed modes are at the volume of 0 K, and their Grüneisen parameters are for pressure from all sides. A single mode's is less sure than a group's, above all at a low frequency.", "In a metal the axes are much less sure than their mean.", "Left out are defects, melting and other changes of phase, and any anharmonicity beyond the modes' shift with strain.", "A mean coefficient is over the directions, and at one temperature unless a range is named. The bulk moduli are Reuss's bound. Those at 0 and 300 K are the static lattice's at those temperatures' volumes, so they have only the softening that comes from swelling. The modes are grouped by frequency, and their Grüneisen parameters are weighted by heat capacity. Those, the thermal pressures and any compliances are at the volume of 0 K with zero-point motion, and the mean coefficient is the thermal pressure over three times the modulus there.", "Wavevectors q are in the reciprocal axes of the conventional cell."], "caution": "Some of these results are doubtful; see the notes after them.", "values": {"mean_linear_expansion_at_300_K_1e-6_per_K": 14.0, "expansion_by_axis_at_300_K_1e-6_per_K": {"a": 20, "b": 4.2, "c": 17.4}, "thermal_pressure_by_axis_at_300_K_MPa_per_K": {"a": 3.3, "b": 3.2, "c": 3.6}, "compliances_at_0_K_per_TPa": {"S11": 9.86, "S22": 10.7, "S33": 9.51, "S12": -3.41, "S13": -0.46, "S23": -4.99}, "mean_linear_expansion_by_temperature_1e-6_per_K": {"100 K": 9.1, "200 K": 13.0, "300 K": 14.0, "400 K": 14.4, "500 K": 14.7, "700 K": 14.9, "1000 K": null, "1300 K": null}, "mean_linear_expansion_from_300_to_1000_K_1e-6_per_K": null, "fully_quasi_harmonic_expansion_at_300_K_1e-6_per_K": 15.0, "electrons_part_of_expansion_1e-6_per_K": 0.2, "mean_gruneisen_parameter_at_300_K": 1.58, "mean_frequency_by_third_of_the_modes_cm-1": {"lowest": 96, "middle": 167, "highest": 231}, "gruneisen_parameter_by_third_of_the_modes": {"lowest": 1.2, "middle": 1.8, "highest": 1.8}, "part_of_mean_expansion_by_third_of_the_modes_1e-6_per_K": {"lowest": 3.5, "middle": 5.3, "highest": 5.0}, "thermal_pressure_at_300_K_MPa_per_K": 3.4, "zero_point_swelling_percent_of_volume": 0.55, "volume_at_300_K_Å3_per_atom": 18.46, "density_at_300_K_g_per_cm3": 5.49, "static_bulk_modulus_GPa": 83, "bulk_modulus_at_0_K_GPa": 81, "bulk_modulus_at_300_K_GPa": 78, "heat_capacity_at_constant_pressure_at_300_K_J_per_K_mol_atoms": 24.3, "specific_heat_at_300_K_J_per_g_K": 0.399, "electrons_part_of_heat_capacity_J_per_K_mol_atoms": 0.3, "calculated_wavevectors": [{"at": "q = (1/4, 1/4, 0)", "percent_of_zone": 50.0, "modes_as_cm-1_and_gruneisen_parameter": [[49, 1.3], [51, 2.0], [81, 0.7], [87, 1.0], [95, 0.9], [98, 1.1], [112, 1.4], [132, 1.0], [140, 1.7], [153, 1.8], [159, 1.9], [159, 1.8], [175, 1.66], [175, 1.96], [180, 1.97], [190, 1.93], [199, 2.08], [211, 1.69], [219, 2.23], [224, 2.04], [235, 1.15], [254, 1.3], [255, 1.81], [272, 1.8]]}, {"at": "q = (1/4, 1/4, 1/2)", "percent_of_zone": 50.0, "modes_as_cm-1_and_gruneisen_parameter": [[87, 1.2], [87, 1.2], [93, 0.9], [93, 0.9], [106, 0.8], [106, 0.8], [127, 1.8], [127, 1.8], [147, 1.8], [147, 1.8], [158, 1.8], [158, 1.8], [176, 1.76], [176, 1.76], [193, 1.73], [193, 1.73], [201, 2.04], [201, 2.04], [222, 1.87], [222, 1.87], [228, 1.59], [228, 1.59], [263, 1.85], [263, 1.85]]}]}, "structure": {"cell": {"a": 4.211, "b": 17.066, "c": 4.054}, "sites": [["Ca", "4c", 0, 0.1083, 0.25], ["Ni", "4c", 0, 0.3211, 0.25], ["Ge", "4c", 0, 0.457, 0.25], ["Ge", "4c", 0, 0.7505, 0.25]], "relaxed_in": "r²SCAN", "starting_structure": "a calculated one from the Materials Project"}, "ground_state": {"method": "r²SCAN", "program": "dft", "energy_above_hull_meV_per_atom": 0, "magnetic_order": "none"}, "notes_on_the_results": {"notes": ["The wavevectors were chosen by the learned potentials PET-OMAD and PET-MAD, which give 19.7 and 14.0 × 10⁻⁶/K for the mean coefficient at 300 K, on structures that the potentials relaxed and DFT didn't. To judge by them, this set may miss the mean coefficient by 0.8 × 10⁻⁶/K, and an axis by 1.4.", "By 1000 K its length along an axis has changed by over 1.7%, beyond which this first-order theory isn't trusted. At face value, and if the crystal stays solid, its mean coefficients in 10⁻⁶/K are 15.2 at 1000 K, 15.4 at 1300 K and an average of 14.8 from 300 to 1000 K, none of which is counted as a result.", "No mode at these wavevectors has a negative Grüneisen parameter.", "In DFT the crystal has no imaginary mode at the wavevectors that were calculated for these numbers, near the volume that zero-point motion gives it. The electrons are smeared by 0.25 eV, which can hide an instability that comes from states near the Fermi level. The crystal is stable throughout the zone in the learned potentials PET-OMAD, PET-MAD and PET-OMat, on structures that the potentials relaxed and DFT didn't.", "A separate calculation of its harmonic spectrum, by frozen waves, found no imaginary mode at its own wavevectors.", "The remaining notes are on the crystal's structure and ground state.", "Learned potentials relaxed some other structures of this formula and put them higher, and DFT didn't calculate them, so one may still be lower."]}, "run_times": {"this_property": ["The learned potential PET-OMAD, relaxation, and quasi-harmonic phonons in supercells (8-atom unit cell): 59 s on 4 vCPUs (AMD EPYC).", "The learned potential PET-MAD, relaxation, and quasi-harmonic phonons in supercells (8-atom unit cell): 82 s on 4 vCPUs (AMD EPYC).", "The learned potential PET-OMat, relaxation, and quasi-harmonic phonons in supercells (8-atom unit cell): 60 s on 4 vCPUs (AMD EPYC).", "r²SCAN single point, 24 runs (8 atoms, 576 k-points): 22 to 40 s each on 4 vCPUs (AMD EPYC), summing to 13 min.", "r²SCAN single point, 84 runs (32 atoms): from 31 s (48 k-points) to 85 s (60 k-points) on 16 vCPUs (AMD EPYC), summing to 67 min.", "Together these used 19 vCPU-hours."]}}